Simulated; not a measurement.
{"material": "amorphous Ca₀.₈Si₀.₂O₁.₂ on monolayer WSe₂", "family": "amorphous insulators on monolayer channels", "design": {"channel": "WSe2", "host": "Ca", "guest": "Si", "share": 0.2, "nitrogen": 0}, "what": "one periodic stack of amorphous Ca₀.₈Si₀.₂O₁.₂ and monolayer WSe₂, with two interfaces", "formula": "Ca48W12H8O76Se24Si12", "method": "A stack is periodic, with one perfect trigonal prismatic sheet of 12 formula units between the two faces of a film of the insulator. The film was melted and quenched alone by the learned potential PET-MAD, with every mass set to 25 u, and four hydrogens on each face, which extra anions balance (two H₂O in an oxide). Restraints kept it within 21 Å, the anions apart, and each hydrogen on an anion near its face. That potential, with D3's dispersion, laid the sheet on the film and set the stack's height. Then r²SCAN+rVV10 relaxed its atoms for up to about eight steps at Γ, and r²SCAN at one other k-point lined up the sheet and the film's middle by the potentials at their atoms. The insulator's edges are medians over 6 cells of the glass alone, which PET-MAD quenched and r²SCAN relaxed. They are from PBE0 with 1/ε∞ of exact exchange, in one snapshot of PET-MAD's zero-point and 300 K vibrations. The sheet is cut from the 2H crystal, as r²SCAN+rVV10 relaxes that. Its edges are the free sheet's in HSE06, each moved as spin–orbit coupling moves r²SCAN's. The code is our DFT code, but for the crystal, the spin–orbit shifts and the glass's ε∞, which are VASP's.", "check_against_measurements": {"summary": "This method failed its check, against 20 barriers for holes by photoemission on MoS₂ and WS₂ of one or more layers. A change of insulator was 1.31 eV off (root mean square), where 0.5 was allowed and predicting no change gives 1.28. The values were 1.0 eV off, and the worst, one each of TiO₂ and ZnO, 2.5 eV. Three changes of channel on silica were 0.95 eV off, against 0.57. Six conduction edges by internal photoemission were from 0.4 eV too low to 1.4 eV too high. These figures are from before hydrogen was tethered to the anions in the melt. The channel's gap, which the barrier for electrons subtracts, is unchecked, as are the density, the permittivity and the bonds.", "properties": {}}, "caveats": ["The barriers rest on the dipoles of the film's faces, which the potential and the assumed amount of hydrogen set, and the standard errors leave that out. The potential feels no long-range field, and nothing keeps a film unpolarised. So a stack's barriers are for the film's middle, between faces whose own can differ by 2 eV. An insulator that is grown on a sheet may meet it quite differently, and its screening of the sheet's gap isn't included.", "A stack has a gap if r²SCAN gives it over 0.3 eV at its one k-point. The others are averaged in, and the mean is unsound if they are the majority.", "By our own rule, a cell is partly crystallised if its cations' strongest Bragg peak is over half a perfect crystal's. Glassy ones have 0.15 to 0.4 of it, and some lie between.", "The hybrid's gaps of these glasses can miss those of real films by about 2 eV either way. Silica's is 9.9 eV against a measured 8.9 (Afanas'ev and Stesmans, 2000).", "The quick quench leaves defects in some films, such as molecules of water, or silicon with under four anions."], "this_stack": {"electron_barrier_ev": 2.95, "hole_barrier_ev": 1.213, "r2scan_gap_at_one_k_point_ev": 1.579}, "mean_of_all_stacks": {"electron_barrier_ev": 2.798, "hole_barrier_ev": 1.356, "percent_with_a_gap": 100.0}, "partly_crystallised": false, "strongest_bragg_peak_of_the_cations": 0.252, "closest_pair_across_without_hydrogen": {"atoms": "Se–O", "angstrom": 3.01}, "hydrogens_on_no_anion": 0, "oxygens_with_two_or_more_hydrogens": 0, "silicons_with_under_four_anions": 0, "quench_ps": 15.0, "structure_from_learned_potential": {"lattice_angstrom": [[11.424, 0.0, 0.0], [-5.712, 9.894, 0.0], [0.0, 0.0, 25.672]], "sites_fractional": [["W", 0.1689, 0.6845, 0.0454], ["Se", 0.8366, 0.3507, 0.9812], ["Se", 0.8353, 0.3512, 0.1114], ["W", 0.3363, 0.0183, 0.0454], ["Se", 0.0023, 0.6839, 0.9809], ["Se", 0.0028, 0.6837, 0.1109], ["W", 0.1709, 0.1834, 0.0458], ["Se", 0.8336, 0.8483, 0.9834], ["Se", 0.8357, 0.8493, 0.111], ["W", 0.3374, 0.5191, 0.0453], ["Se", 0.0025, 0.1855, 0.9834], ["Se", 0.0043, 0.185, 0.1105], ["W", 0.5035, 0.8507, 0.0459], ["Se", 0.1689, 0.517, 0.9809], ["Se", 0.1712, 0.5204, 0.1104], ["W", 0.5046, 0.3512, 0.0449], ["Se", 0.1696, 0.0166, 0.9815], ["Se", 0.1699, 0.017, 0.1106], ["W", 0.6676, 0.6817, 0.0463], ["Se", 0.336, 0.3504, 0.9806], ["Se", 0.3385, 0.352, 0.1088], ["W", 0.8345, 0.0168, 0.0469], ["Se", 0.5036, 0.6844, 0.9808], ["Se", 0.5024, 0.6839, 0.1109], ["W", 0.6701, 0.1844, 0.046], ["Se", 0.3368, 0.8508, 0.9808], ["Se", 0.3355, 0.852, 0.1092], ["W", 0.8357, 0.5169, 0.0459], ["Se", 0.5038, 0.1837, 0.9806], ["Se", 0.5027, 0.1845, 0.1103], ["W", 0.0034, 0.8502, 0.0463], ["Se", 0.6705, 0.5178, 0.9804], ["Se", 0.6691, 0.5162, 0.1108], ["W", 0.0022, 0.353, 0.0466], ["Se", 0.6704, 0.0174, 0.9813], ["Se", 0.6681, 0.017, 0.1114], ["O", 0.2516, 0.0117, 0.3062], ["Ca", 0.8137, 0.3939, 0.6855], ["Ca", 0.5446, 0.7802, 0.2687], ["O", 0.2452, 0.5098, 0.6285], ["O", 0.0478, 0.1242, 0.2663], ["Ca", 0.8253, 0.7832, 0.502], ["Ca", 0.5039, 0.2204, 0.608], ["O", 0.4522, 0.2024, 0.7752], ["Ca", 0.6682, 0.2037, 0.3742], ["O", 0.6581, 0.4461, 0.7308], ["O", 0.153, 0.722, 0.5798], ["O", 0.7149, 0.4074, 0.6005], ["O", 0.8252, 0.7049, 0.584], ["O", 0.0099, 0.0516, 0.4427], ["O", 0.6446, 0.032, 0.4258], ["O", 0.7454, 0.2051, 0.284], ["Ca", 0.1992, 0.5644, 0.2535], ["O", 0.9845, 0.3692, 0.6529], ["Si", 0.3433, 0.3473, 0.5289], ["Ca", 0.8528, 0.1507, 0.5945], ["Ca", 0.0587, 0.3671, 0.7596], ["Ca", 0.5521, 0.8831, 0.8507], ["O", 0.9996, 0.0198, 0.8889], ["Ca", 0.3554, 0.9156, 0.563], ["O", 0.3422, 0.7517, 0.4847], ["O", 0.3784, 0.5951, 0.3068], ["Ca", 0.6201, 0.7213, 0.7546], ["O", 0.294, 0.205, 0.2212], ["O", 0.2774, 0.4358, 0.5067], ["Si", 0.3765, 0.5002, 0.8187], ["O", 0.3415, 0.463, 0.3941], ["O", 0.6608, 0.3213, 0.4383], ["O", 0.9952, 0.9875, 0.6192], ["O", 0.0697, 0.8874, 0.4871], ["O", 0.6776, 0.6906, 0.2771], ["Si", 0.6676, 0.5505, 0.2945], ["Si", 0.6337, 0.925, 0.3809], ["Ca", 0.9277, 0.5785, 0.5761], ["Ca", 0.0729, 0.7885, 0.3102], ["Ca", 0.9186, 0.8812, 0.8215], ["O", 0.693, 0.7673, 0.8421], ["O", 0.9424, 0.5404, 0.4924], ["O", 0.5798, 0.7804, 0.4104], ["Si", 0.0323, 0.4227, 0.373], ["O", 0.837, 0.7781, 0.7395], ["Ca", 0.8573, 0.4482, 0.2793], ["Si", 0.3026, 0.0106, 0.3643], ["Ca", 0.3468, 0.0141, 0.7075], ["Ca", 0.7835, 0.7753, 0.3662], ["O", 0.949, 0.6953, 0.8272], ["O", 0.3989, 0.5475, 0.7561], ["O", 0.0245, 0.3025, 0.4121], ["Si", 0.1178, 0.3576, 0.6388], ["Si", 0.1916, 0.2443, 0.2541], ["Ca", 0.0683, 0.4353, 0.49], ["O", 0.72, 0.1235, 0.838], ["O", 0.8092, 0.9762, 0.5282], ["Ca", 0.7224, 0.0864, 0.7464], ["O", 0.0782, 0.399, 0.3162], ["Ca", 0.5232, 0.8526, 0.6694], ["O", 0.8282, 0.309, 0.7646], ["O", 0.5192, 0.126, 0.533], ["Ca", 0.3987, 0.4733, 0.6753], ["O", 0.4886, 0.396, 0.4996], ["Ca", 0.8229, 0.5235, 0.4167], ["Si", 0.0733, 0.9556, 0.4308], ["Ca", 0.0386, 0.7498, 0.7474], ["O", 0.1385, 0.9828, 0.7202], ["Si", 0.5344, 0.2897, 0.7249], ["O", 0.2303, 0.0653, 0.4102], ["Ca", 0.1396, 0.733, 0.4677], ["O", 0.5085, 0.8554, 0.5852], ["O", 0.5297, 0.9023, 0.3348], ["Ca", 0.7217, 0.8397, 0.6001], ["O", 0.7874, 0.9822, 0.3597], ["O", 0.2881, 0.3216, 0.3051], ["Ca", 0.6133, 0.5289, 0.5677], ["O", 0.7549, 0.0099, 0.6673], ["Ca", 0.1533, 0.63, 0.6617], ["Ca", 0.5245, 0.5775, 0.4502], ["O", 0.2239, 0.365, 0.8205], ["Ca", 0.3667, 0.6395, 0.5556], ["O", 0.9589, 0.634, 0.6707], ["Ca", 0.1974, 0.2613, 0.4267], ["Si", 0.3832, 0.4721, 0.3343], ["O", 0.7385, 0.6538, 0.4371], ["Ca", 0.5743, 0.8843, 0.4992], ["O", 0.2509, 0.1942, 0.5083], ["O", 0.708, 0.355, 0.8484], ["O", 0.1602, 0.3005, 0.6904], ["O", 0.3046, 0.8332, 0.8382], ["O", 0.1883, 0.364, 0.2174], ["O", 0.8051, 0.5947, 0.3283], ["O", 0.4538, 0.1404, 0.3678], ["O", 0.9528, 0.3668, 0.852], ["O", 0.877, 0.3885, 0.3642], ["O", 0.0866, 0.2532, 0.5917], ["O", 0.2615, 0.8608, 0.3841], ["O", 0.6424, 0.424, 0.2582], ["O", 0.3188, 0.8138, 0.6958], ["O", 0.0006, 0.845, 0.3858], ["O", 0.3855, 0.3628, 0.5907], ["O", 0.4947, 0.4644, 0.8352], ["Ca", 0.331, 0.7177, 0.7715], ["O", 0.2542, 0.101, 0.8492], ["Ca", 0.9192, 0.1702, 0.3133], ["O", 0.5873, 0.6729, 0.6617], ["O", 0.11, 0.5842, 0.7619], ["Ca", 0.9381, 0.9937, 0.7033], ["Si", 0.797, 0.2881, 0.8286], ["Ca", 0.7294, 0.3128, 0.516], ["Ca", 0.0409, 0.0646, 0.5378], ["Ca", 0.3476, 0.7156, 0.3905], ["O", 0.0499, 0.6246, 0.2623], ["O", 0.887, 0.2586, 0.5192], ["O", 0.5605, 0.8754, 0.7634], ["Ca", 0.0765, 0.6067, 0.8488], ["Ca", 0.8582, 0.1162, 0.4556], ["Ca", 0.212, 0.1621, 0.6389], ["Ca", 0.7635, 0.6326, 0.6724], ["Ca", 0.4455, 0.2368, 0.2895], ["Ca", 0.4749, 0.2584, 0.8581], ["O", 0.3918, 0.6348, 0.8472], ["Ca", 0.0768, 0.8505, 0.6254], ["O", 0.2988, 0.0289, 0.6213], ["O", 0.38, 0.7483, 0.217], ["Ca", 0.0192, 0.2097, 0.8604], ["Ca", 0.4492, 0.1913, 0.4632], ["O", 0.5839, 0.6882, 0.5287], ["O", 0.413, 0.2822, 0.6885], ["O", 0.5302, 0.4772, 0.334], ["O", 0.9799, 0.112, 0.7804], ["Ca", 0.7294, 0.5453, 0.8154], ["O", 0.5886, 0.1991, 0.6929], ["O", 0.1202, 0.5647, 0.4037], ["Ca", 0.2197, 0.1786, 0.7718], ["H", 0.6836, 0.1394, 0.2598], ["H", 0.3258, 0.2534, 0.1885], ["H", 0.36, 0.8119, 0.201], ["H", 0.1288, 0.3231, 0.1879], ["H", 0.1801, 0.0672, 0.8738], ["H", 0.6254, 0.6947, 0.8631], ["H", 0.9594, 0.967, 0.9195], ["H", 0.2884, 0.9077, 0.8438]]}, "structure_after_r2scan": {"lattice_angstrom": [[11.424, 0.0, 0.0], [-5.712, 9.894, 0.0], [0.0, 0.0, 25.672]], "sites_fractional": [["W", 0.1571, 0.6915, 0.0484], ["Se", 0.8246, 0.3579, 0.983], ["Se", 0.8237, 0.3577, 0.1138], ["W", 0.3234, 0.0242, 0.048], ["Se", 0.9906, 0.6912, 0.9831], ["Se", 0.9906, 0.6904, 0.114], ["W", 0.1575, 0.1896, 0.0477], ["Se", 0.8207, 0.8544, 0.9859], ["Se", 0.823, 0.856, 0.1139], ["W", 0.3245, 0.526, 0.0475], ["Se", 0.9896, 0.1918, 0.9842], ["Se", 0.9917, 0.1913, 0.1132], ["W", 0.4903, 0.8569, 0.0488], ["Se", 0.1565, 0.5249, 0.9828], ["Se", 0.1586, 0.5264, 0.1133], ["W", 0.4931, 0.3584, 0.0468], ["Se", 0.1573, 0.0229, 0.9831], ["Se", 0.1576, 0.0241, 0.1136], ["W", 0.6547, 0.6878, 0.0489], ["Se", 0.3239, 0.3577, 0.9822], ["Se", 0.327, 0.359, 0.1106], ["W", 0.823, 0.024, 0.0491], ["Se", 0.4912, 0.6916, 0.9828], ["Se", 0.4895, 0.6899, 0.1139], ["W", 0.6583, 0.191, 0.0481], ["Se", 0.3242, 0.8574, 0.9832], ["Se", 0.3235, 0.8589, 0.1132], ["W", 0.824, 0.5241, 0.0483], ["Se", 0.4914, 0.1897, 0.9826], ["Se", 0.4912, 0.1915, 0.1126], ["W", 0.9916, 0.8574, 0.0489], ["Se", 0.6592, 0.5255, 0.9823], ["Se", 0.6566, 0.5223, 0.1137], ["W", 0.9907, 0.3591, 0.0486], ["Se", 0.6572, 0.023, 0.9834], ["Se", 0.6564, 0.024, 0.1139], ["O", 0.2541, 0.0122, 0.3044], ["Ca", 0.8097, 0.3823, 0.6853], ["Ca", 0.5483, 0.7818, 0.2677], ["O", 0.2465, 0.507, 0.6272], ["O", 0.0484, 0.1259, 0.2625], ["Ca", 0.8286, 0.7802, 0.5009], ["Ca", 0.5052, 0.2219, 0.6068], ["O", 0.4506, 0.1969, 0.7741], ["Ca", 0.6718, 0.2025, 0.3732], ["O", 0.6589, 0.4434, 0.7314], ["O", 0.1598, 0.7192, 0.5774], ["O", 0.7175, 0.4075, 0.6011], ["O", 0.8292, 0.702, 0.5827], ["O", 0.0141, 0.053, 0.4412], ["O", 0.6489, 0.03, 0.4243], ["O", 0.7513, 0.2057, 0.2829], ["Ca", 0.2037, 0.5653, 0.2532], ["O", 0.9864, 0.3688, 0.6521], ["Si", 0.3464, 0.3462, 0.5281], ["Ca", 0.8543, 0.1461, 0.5937], ["Ca", 0.0661, 0.3733, 0.7581], ["Ca", 0.5593, 0.875, 0.8512], ["O", 0.9914, 0.0161, 0.8906], ["Ca", 0.3646, 0.9173, 0.5624], ["O", 0.349, 0.7549, 0.484], ["O", 0.3833, 0.5937, 0.3043], ["Ca", 0.6223, 0.7088, 0.754], ["O", 0.2984, 0.2073, 0.2204], ["O", 0.2813, 0.4356, 0.5059], ["Si", 0.3746, 0.4951, 0.8183], ["O", 0.3456, 0.4642, 0.3928], ["O", 0.6641, 0.3194, 0.4373], ["O", 0.0025, 0.9845, 0.6174], ["O", 0.0715, 0.8854, 0.4849], ["O", 0.6775, 0.6874, 0.2739], ["Si", 0.6691, 0.5483, 0.2917], ["Si", 0.6357, 0.9227, 0.379], ["Ca", 0.9307, 0.5737, 0.5768], ["Ca", 0.0774, 0.7883, 0.3099], ["Ca", 0.9237, 0.8761, 0.8216], ["O", 0.6975, 0.7543, 0.8431], ["O", 0.9429, 0.5372, 0.4924], ["O", 0.5828, 0.7784, 0.4087], ["Si", 0.036, 0.4232, 0.3724], ["O", 0.8411, 0.7704, 0.7398], ["Ca", 0.8603, 0.4483, 0.2781], ["Si", 0.305, 0.0101, 0.3627], ["Ca", 0.351, 0.0136, 0.7062], ["Ca", 0.7834, 0.7714, 0.3646], ["O", 0.9556, 0.6921, 0.8283], ["O", 0.3963, 0.5436, 0.7558], ["O", 0.0261, 0.3009, 0.4108], ["Si", 0.1185, 0.355, 0.6379], ["Si", 0.1945, 0.2451, 0.2533], ["Ca", 0.0701, 0.4324, 0.4898], ["O", 0.7419, 0.1239, 0.8428], ["O", 0.8134, 0.974, 0.5272], ["Ca", 0.7577, 0.0768, 0.7528], ["O", 0.0837, 0.401, 0.3154], ["Ca", 0.5367, 0.863, 0.6706], ["O", 0.8301, 0.3001, 0.7655], ["O", 0.5232, 0.127, 0.5324], ["Ca", 0.3993, 0.473, 0.6743], ["O", 0.4921, 0.3953, 0.4988], ["Ca", 0.826, 0.5222, 0.4156], ["Si", 0.0759, 0.9556, 0.4289], ["Ca", 0.0404, 0.7453, 0.7466], ["O", 0.1418, 0.9797, 0.7203], ["Si", 0.5328, 0.288, 0.7243], ["O", 0.2333, 0.0648, 0.4085], ["Ca", 0.1417, 0.7304, 0.4703], ["O", 0.5167, 0.8568, 0.5855], ["O", 0.5288, 0.8996, 0.3339], ["Ca", 0.7221, 0.8348, 0.5988], ["O", 0.7876, 0.9779, 0.3562], ["O", 0.2885, 0.3193, 0.3048], ["Ca", 0.6163, 0.528, 0.567], ["O", 0.7658, 0.0089, 0.6675], ["Ca", 0.1606, 0.6311, 0.6608], ["Ca", 0.5268, 0.5762, 0.4495], ["O", 0.2209, 0.3613, 0.8201], ["Ca", 0.3693, 0.6403, 0.5552], ["O", 0.9649, 0.6325, 0.6696], ["Ca", 0.2013, 0.262, 0.4255], ["Si", 0.3862, 0.4712, 0.333], ["O", 0.7407, 0.6511, 0.4358], ["Ca", 0.5803, 0.8824, 0.4982], ["O", 0.2543, 0.193, 0.5072], ["O", 0.7053, 0.3448, 0.8487], ["O", 0.1604, 0.2981, 0.6899], ["O", 0.3212, 0.8324, 0.8425], ["O", 0.1945, 0.3672, 0.2165], ["O", 0.8059, 0.5923, 0.3262], ["O", 0.457, 0.1386, 0.3663], ["O", 0.9583, 0.3731, 0.8527], ["O", 0.8813, 0.3898, 0.3627], ["O", 0.0879, 0.2504, 0.5909], ["O", 0.2612, 0.859, 0.3818], ["O", 0.6446, 0.4223, 0.2551], ["O", 0.3278, 0.8146, 0.6959], ["O", 0.0011, 0.8474, 0.3833], ["O", 0.3882, 0.3609, 0.59], ["O", 0.4928, 0.4582, 0.834], ["Ca", 0.3406, 0.7201, 0.7712], ["O", 0.2494, 0.1009, 0.8498], ["Ca", 0.9232, 0.1701, 0.3132], ["O", 0.5927, 0.6706, 0.6616], ["O", 0.1181, 0.5884, 0.7619], ["Ca", 0.9435, 0.9833, 0.701], ["Si", 0.8022, 0.286, 0.8298], ["Ca", 0.7327, 0.3135, 0.5153], ["Ca", 0.0443, 0.0623, 0.5365], ["Ca", 0.3497, 0.7172, 0.3908], ["O", 0.0545, 0.6255, 0.2605], ["O", 0.8889, 0.2567, 0.5189], ["O", 0.5739, 0.8715, 0.7649], ["Ca", 0.088, 0.6085, 0.8486], ["Ca", 0.8608, 0.1147, 0.4553], ["Ca", 0.2152, 0.1612, 0.6378], ["Ca", 0.7674, 0.6265, 0.6709], ["Ca", 0.4488, 0.2369, 0.2888], ["Ca", 0.4723, 0.2536, 0.8559], ["O", 0.3945, 0.6304, 0.8479], ["Ca", 0.0834, 0.848, 0.6229], ["O", 0.3028, 0.0273, 0.6205], ["O", 0.3826, 0.7551, 0.2149], ["Ca", 0.0095, 0.2026, 0.8581], ["Ca", 0.4521, 0.1905, 0.4619], ["O", 0.5871, 0.6872, 0.5278], ["O", 0.4098, 0.2825, 0.6895], ["O", 0.532, 0.4736, 0.3314], ["O", 0.9718, 0.1012, 0.7787], ["Ca", 0.7354, 0.5413, 0.816], ["O", 0.5849, 0.2, 0.69], ["O", 0.1233, 0.564, 0.4039], ["Ca", 0.2222, 0.1785, 0.77], ["H", 0.6865, 0.1393, 0.2594], ["H", 0.3376, 0.2655, 0.1904], ["H", 0.353, 0.8204, 0.2135], ["H", 0.1239, 0.325, 0.1906], ["H", 0.1752, 0.068, 0.8743], ["H", 0.6222, 0.6798, 0.8608], ["H", 0.9344, 0.9555, 0.9172], ["H", 0.3021, 0.9058, 0.8449]]}, "definitions": "The barrier for holes is the channel's valence edge less the insulator's, and that for electrons is the insulator's conduction edge less the channel's. By our own rule, the glass's valence edge passes over one filled level for every 20 anions, which in oxides usually puts it 0.2 to 0.7 eV under the highest, and with nitrogen can put it further. Its conduction edge passes over up to as many empty levels that are spread over fewer than ten atoms.", "run_times": ["r²SCAN and HSE06 on the channel in our DFT code, 2 runs (3 to 12 atoms): 24 to 45 s each on 16 vCPUs (AMD EPYC, Intel Xeon).", "melt, quench and vibrations of the glass with PET-MAD, 6 runs (110 atoms): 2,308 to 2,383 s each on 4 vCPUs (AMD EPYC).", "r²SCAN relaxation of the glass in our DFT code, 6 runs (110 atoms): 135 to 1,179 s each on 16 vCPUs (AMD EPYC, Intel Xeon).", "levels of the glass in our DFT code, once with HSE06 and twice with dielectric-dependent PBE0, 6 runs (110 atoms): 240 to 661 s each on 16 vCPUs (AMD EPYC).", "melt and quench of the film with PET-MAD, 16 runs (144 atoms): 2,120 to 3,485 s each on 4 vCPUs (AMD EPYC).", "relaxation of the sheet on the film with PET-MAD and D3, 16 runs (180 atoms): 430 to 1,348 s each on 4 vCPUs (AMD EPYC).", "r²SCAN+rVV10 relaxation of the stack in our DFT code, 16 runs (180 atoms): 93 to 253 s each on 16 vCPUs (AMD EPYC, Intel Xeon)."]}